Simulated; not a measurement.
{"material": "amorphous Ti₃₉Al₃₀W₂₅Ta₆", "family": "amorphous metals", "design": {"base": "Ti", "second": "Ta", "second_percent": 6, "third": "W", "third_percent": 25, "fourth": "Al", "fourth_percent": 30}, "nominal_atomic_percent": {"Al": 30.0, "Ta": 6.0, "Ti": 39.0, "W": 25.0}, "method": "One cell of this glass, which learned potentials quenched from the melt and DFT then relaxed. One cell's values scatter about the glass's. So fast a quench leaves more disorder than a real glass has, and the composition may really crystallise or unmix. VASP then calculated the cells in r²SCAN at one k-point, without spin. A cell counts as relaxed if no force is over 0.15 eV/Å. A learned potential proposes how the ions follow a strain, and directions in which it slides are pinned. That can leave one cell's modulus a fifth too high. The moduli are Voigt's averages, an upper bound. Neighbours are counted within the mean of their solid-angle shells, and their means are over the atoms. The mean bond length is over all those pairs. The check against measurements used each kind of bond's median instead, and not this mean. The formation energy is from the elements' crystals and molecules, whose runs had their own cutoff and k-meshes, with no correction.", "check_against_measurements": {"summary": "Against measurements on amorphous metals, this method's mean error, and its root-mean-square error in a change, were: density 3% high and 9% (31 cases); Young's modulus 9% low and 17% (58 cases, and 2 with no value). Over amorphous materials of all sorts, they were 1% high and 2% for 50 bond lengths, and 1% high and 13% for 53 coordination numbers. No formation energy or thermal conductivity was compared. Magnetisations were compared almost only for alloys rich in Fe, Co and Ni. The spins start parallel, so a dilute alloy can keep a moment here and really be no ferromagnet, as Co₄₅Y₅₅ did, with 0.12 T.", "properties": {"density": {"bar": "missed, with an error in a change of 9%, against a bar of 5.5% and 80% for predicting no change", "least_change_taken_as_resolved": "10%"}, "Young's modulus": {"bar": "missed, with an error in a change of 17% (20% among films), against a bar of 11% and 81% for predicting no change", "least_change_taken_as_resolved": "22%"}}}, "atoms_in_the_cell": {"Al": 30, "Ta": 6, "Ti": 39, "W": 25}, "density_g_per_cm3": 8.394, "youngs_modulus_gpa": null, "mean_coordination": 12.2, "mean_bond_length_angstrom": 2.889, "formation_energy_ev_per_atom": -0.022, "bulk_modulus_gpa": null, "shear_modulus_gpa": null, "failures": [], "structure_from_the_learned_potential": {"cubic_cell_side_angstrom": 11.836, "positions_angstrom": {"Al": [[6.944, 4.922, 3.212], [8.768, 10.702, 7.296], [4.702, 5.858, 8.855], [7.707, 0.857, 11.548], [1.327, 10.419, 8.124], [0.835, 4.901, 11.299], [3.436, 10.813, 0.887], [5.385, 9.575, 1.924], [7.917, 8.31, 8.02], [3.653, 1.669, 2.925], [9.781, 6.299, 7.996], [5.843, 10.926, 8.667], [4.785, 7.694, 6.691], [7.481, 10.271, 3.73], [8.125, 9.121, 10.412], [2.497, 6.157, 7.033], [2.897, 3.598, 7.674], [4.815, 4.712, 5.881], [7.62, 7.826, 2.699], [11.279, 9.309, 6.409], [9.249, 2.785, 0.565], [8.191, 4.074, 8.569], [8.037, 5.196, 0.755], [0.917, 6.121, 3.278], [0.991, 2.206, 9.239], [1.296, 1.809, 4.082], [9.404, 11.448, 9.94], [10.563, 1.456, 4.977], [5.089, 6.93, 2.328], [8.95, 5.42, 5.481]], "Ta": [[5.332, 11.709, 4.396], [0.974, 11.463, 5.677], [3.776, 8.198, 11.767], [11.111, 6.923, 10.364], [0.565, 7.595, 8.063], [0.28, 8.895, 3.876]], "Ti": [[4.748, 8.94, 4.387], [7.943, 10.283, 0.975], [0.932, 10.068, 1.15], [8.843, 8.162, 5.422], [3.598, 1.864, 5.657], [10.911, 4.894, 1.39], [2.189, 4.307, 4.984], [9.852, 10.762, 4.82], [3.812, 10.584, 6.675], [5.614, 8.329, 9.529], [2.794, 1.156, 11.165], [1.414, 0.859, 1.502], [5.296, 5.447, 11.702], [3.235, 3.793, 10.317], [8.89, 3.2, 3.534], [11.835, 2.484, 11.659], [1.677, 3.538, 1.964], [5.295, 1.31, 10.276], [2.826, 5.82, 1.225], [11.744, 6.348, 5.778], [0.743, 2.359, 6.651], [7.282, 3.382, 6.131], [10.511, 9.298, 8.918], [5.571, 3.354, 8.407], [0.314, 11.667, 10.388], [6.563, 9.839, 6.221], [2.666, 10.884, 3.636], [0.322, 4.798, 8.514], [11.28, 4.094, 4.418], [6.084, 2.375, 3.951], [1.206, 8.931, 10.451], [9.991, 3.155, 6.941], [9.354, 7.407, 0.567], [10.025, 6.608, 3.314], [9.988, 9.415, 2.35], [10.028, 2.147, 9.682], [5.735, 0.42, 1.565], [7.742, 1.391, 8.341], [7.67, 6.286, 10.03]], "W": [[6.439, 6.744, 4.897], [6.93, 6.031, 7.263], [2.408, 6.502, 10.122], [3.375, 6.624, 4.432], [0.433, 7.453, 1.011], [5.635, 1.022, 6.914], [5.744, 10.531, 11.295], [7.956, 0.794, 5.413], [2.134, 8.686, 5.823], [4.339, 4.43, 3.058], [3.378, 10.622, 9.95], [6.688, 2.933, 1.45], [10.392, 0.216, 0.664], [3.149, 8.37, 8.574], [11.084, 2.267, 2.39], [11.601, 11.562, 3.146], [10.902, 0.358, 7.535], [3.259, 0.94, 8.351], [9.94, 4.621, 10.496], [2.616, 8.322, 2.501], [4.234, 3.08, 0.83], [7.007, 3.402, 10.777], [10.565, 9.604, 11.525], [6.558, 7.796, 0.212], [8.553, 0.719, 2.685]]}}, "structure_relaxed_by_dft": {"cubic_cell_side_angstrom": 11.825, "positions_angstrom": {"Al": [[6.856, 4.912, 3.382], [8.834, 10.713, 7.303], [4.686, 5.864, 8.811], [7.732, 0.815, 11.422], [1.319, 10.364, 8.103], [0.805, 4.899, 11.299], [3.512, 10.962, 0.904], [5.385, 9.576, 1.939], [7.802, 8.335, 8.005], [3.707, 1.605, 2.784], [9.728, 6.313, 7.992], [5.819, 10.876, 8.679], [4.848, 7.785, 6.767], [7.47, 10.181, 3.711], [8.163, 9.056, 10.413], [2.533, 6.137, 7.049], [3.01, 3.558, 7.558], [4.918, 4.691, 5.795], [7.695, 7.737, 2.696], [11.323, 9.316, 6.405], [9.156, 2.781, 0.668], [8.215, 4.029, 8.609], [7.961, 5.228, 0.816], [0.964, 6.096, 3.267], [0.746, 2.213, 9.124], [1.337, 1.817, 3.988], [9.464, 11.393, 9.9], [10.533, 1.448, 4.971], [5.119, 6.897, 2.352], [8.963, 5.414, 5.507]], "Ta": [[5.322, 11.68, 4.346], [1.021, 11.494, 5.654], [3.773, 8.249, 11.78], [11.034, 6.886, 10.353], [0.529, 7.533, 8.07], [0.297, 8.9, 3.861]], "Ti": [[4.703, 8.945, 4.416], [7.978, 10.241, 0.964], [1.02, 10.129, 1.118], [8.925, 8.177, 5.513], [3.564, 1.779, 5.546], [10.85, 4.919, 1.408], [2.271, 4.331, 4.935], [9.868, 10.72, 4.806], [3.793, 10.615, 6.655], [5.596, 8.323, 9.596], [2.697, 1.212, 11.123], [1.374, 0.888, 1.449], [5.227, 5.501, 11.678], [3.104, 3.865, 10.21], [8.838, 3.208, 3.553], [11.736, 2.487, 11.637], [1.714, 3.525, 1.853], [5.21, 1.282, 10.246], [2.811, 5.87, 1.204], [11.8, 6.314, 5.785], [0.798, 2.476, 6.517], [7.378, 3.335, 6.175], [10.481, 9.228, 8.917], [5.586, 3.374, 8.448], [0.343, 11.657, 10.338], [6.565, 9.977, 6.199], [2.635, 10.895, 3.588], [0.397, 4.835, 8.463], [11.229, 4.093, 4.477], [6.074, 2.379, 4.046], [1.206, 8.884, 10.461], [10.084, 3.003, 7.097], [9.351, 7.399, 0.589], [10.102, 6.649, 3.376], [10.023, 9.429, 2.3], [9.787, 2.124, 9.88], [5.919, 0.434, 1.529], [7.687, 1.297, 8.331], [7.64, 6.239, 10.041]], "W": [[6.516, 6.911, 4.964], [6.93, 5.97, 7.277], [2.398, 6.478, 10.101], [3.397, 6.675, 4.45], [0.445, 7.471, 1.03], [5.529, 1.043, 6.957], [5.761, 10.518, 11.293], [7.892, 0.742, 5.329], [2.148, 8.616, 5.85], [4.256, 4.348, 2.931], [3.293, 10.649, 9.969], [6.614, 2.993, 1.506], [10.396, 0.23, 0.677], [3.136, 8.386, 8.604], [11.072, 2.32, 2.424], [11.603, 11.563, 3.125], [11.066, 0.337, 7.551], [3.04, 0.9, 8.303], [9.941, 4.572, 10.555], [2.618, 8.312, 2.496], [4.222, 3.088, 0.676], [6.955, 3.39, 10.82], [10.623, 9.578, 11.527], [6.598, 7.759, 0.255], [8.637, 0.647, 2.729]]}}, "notes_on_the_results": {"why_null": "Values of youngs_modulus_gpa, bulk_modulus_gpa and shear_modulus_gpa that aren't known to be sound are left out."}, "run_times": ["melt and quench on the learned potential PET-MAD-S 1.6, 6 runs (100 atoms): 3,470 to 8,912 s each on 4 vCPUs (Intel Xeon).", "r²SCAN relaxation in VASP, 6 runs (100 atoms): 1,251 to 2,170 s each on 16 vCPUs (AMD EPYC, Intel Xeon).", "r²SCAN elastic constants in VASP, 6 runs (100 atoms): 1,083 to 2,262 s each on 16 vCPUs (AMD EPYC, Intel Xeon)."]}